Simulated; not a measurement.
{"formula": "Fe4O5F3", "space_group": "Pc", "property": "relaxed structure and formation energy", "method": {"name": "r²SCAN+U (U = 2.5 eV on Fe)", "program": "dft", "known_error": "On oxides and halides with a U in our tests, it missed measured formation enthalpies by 0.03 eV per atom and volumes by 1% on average. Its competing phases and elements may have used any of our builds. Put on one zero, their energies agreed within 0.13 meV per atom in nine of ten, but about one magnetic run in fifty ended in another state."}, "notes": ["A learned potential took the relaxation's first steps, and DFT finished it. No distortion of lower symmetry was looked for, except any that an order of spins or orbitals brings, so the crystal may be unstable against one.", "The hull is built from a list of measured and predicted phases of these elements, in the same method. Most of those were relaxed by a learned potential and then loosely by DFT, which in a few left the potential's cell as it was.", "The energies of the metals with a U, and of O₂, F₂ and Cl₂, each have a shift that is fitted to measured formation enthalpies.", "In our tests on fluorides of Cr and Co, the method favoured the metal's higher valence by about 0.2 eV per metal atom, which bears on the energy above the hull.", "A label such as Fe1 counts that element's sites, in the structure's order.", "The formation energy is relative to Fe's fitted energy, O₂'s fitted energy and F₂'s fitted energy.", "Its gap is called direct or indirect in the zone of the magnetic cell, which is twice as large as the crystal's primitive cell and folds its bands.", "In our tests on oxides, the gap in r²SCAN with a U missed measured ones by 0.5 eV on average, and was about as often too wide as too narrow.", "r²SCAN+U can choose the wrong magnetic order, or give one to a crystal that really has none."], "caution": "Some of these results are doubtful; see the notes after them.", "values": {"formation_energy_eV_per_atom": -1.873, "energy_above_hull_meV_per_atom": 71, "band_gap_eV": 1.09, "gap_is_direct": false, "least_direct_gap_eV": 1.1, "density_g_per_cm3": 4.67, "volume_Å3_per_atom": 10.67, "magnetic_order": "antiferromagnetic", "kind_of_order_is_decided_in_this_method": true, "net_moment_μB_per_formula_unit": 0.0, "dimensions_of_bonding": 3, "is_polar": true, "nearest_neighbours_Å": {"Fe–O": 1.85, "Fe–F": 1.97}, "neighbours": {"Fe1 and Fe3": "4 O at 1.91 to 2.02 Å and 2 F at 2.07 to 2.14 Å [FeO₄F₂ octahedron, angles 75 to 106°]", "Fe2": "4 O at 1.85 to 1.91 Å and 2 F at 2.03 and 2.06 Å [FeO₄F₂ octahedron, angles 83 to 98°]", "Fe4": "3 O (1 at 1.86, 1 at 1.95 and 1 at 2.00 Å) and 3 F (1 at 1.97, 1 at 1.99 and 1 at 2.15 Å) [FeO₃F₃ octahedron, uneven bonds, angles 76 to 108°]", "O1, O3, O4 and O5": "3 Fe at 1.86 to 2.00 Å", "O2": "3 Fe (1 at 1.85, 1 at 1.99 and 1 at 2.02 Å)", "F1 and F2": "3 Fe at 1.97 to 2.13 Å", "F3": "3 Fe (1 at 2.07, 1 at 2.14 and 1 at 2.15 Å)"}, "shortest_distances_of_other_pairs_Å": {"Fe–Fe": 2.89}, "lowest_mixture_of_other_formulas": [{"formula": "Fe2O3", "space_group": "R-3c", "share_of_atoms": 0.625, "formation_energy_eV_per_atom": -1.703, "structure_is_from": "the Materials Project"}, {"formula": "FeF3", "space_group": "R-3c", "share_of_atoms": 0.333, "formation_energy_eV_per_atom": -2.638, "structure_is_from": "the Materials Project"}, {"formula": "O2", "share_of_atoms": 0.042}], "energy_above_that_mixture_meV_per_atom": 71}, "structure": {"cell": {"a": 5.516, "b": 4.59, "c": 10.162, "beta": 95.41}, "sites": [["Fe", "2a", 0, 0.1961, 0], ["Fe", "2a", 0.2422, 0.26, 0.7619], ["Fe", "2a", 0.4845, 0.2761, 0.5219], ["Fe", "2a", 0.7356, 0.2214, 0.2438], ["O", "2a", 0.2232, 0.0657, 0.5972], ["O", "2a", 0.2629, 0.435, 0.9264], ["O", "2a", 0.4987, 0.4598, 0.6936], ["O", "2a", 0.7173, 0.0453, 0.0783], ["O", "2a", 0.9842, 0.0403, 0.8255], ["F", "2a", -0.0029, 0.4566, 0.1727], ["F", "2a", 0.4778, 0.0541, 0.3424], ["F", "2a", 0.7702, 0.4508, 0.429]], "relaxed_in": "r²SCAN+U (U = 2.5 eV on Fe)", "before_relaxation": {"source": "a calculated one from the Materials Project", "space_group": "Pc", "cell": {"a": 5.613, "b": 4.693, "c": 10.317, "beta": 95.3}, "sites": [["Fe", "2a", 0, 0.2011, 0], ["Fe", "2a", 0.2396, 0.2569, 0.7602], ["Fe", "2a", 0.4857, 0.2726, 0.5202], ["Fe", "2a", 0.7318, 0.2278, 0.2432], ["O", "2a", 0.2222, 0.0682, 0.5952], ["O", "2a", 0.2639, 0.4325, 0.9255], ["O", "2a", 0.5018, 0.456, 0.6919], ["O", "2a", 0.7165, 0.046, 0.076], ["O", "2a", 0.9762, 0.0503, 0.8236], ["F", "2a", 0.0013, 0.4445, 0.1725], ["F", "2a", 0.4707, 0.0624, 0.3389], ["F", "2a", 0.7665, 0.446, 0.4282]]}}, "notes_on_the_results": {"notes": ["Through their 4 O and 2 F, Fe1 to Fe3 each share edges with 2 Fe, and corners with 8 Fe (Fe–O/F–Fe 121 to 140°). Through its 3 O and 3 F, Fe4 shares edges with 2 Fe, and corners with 8 Fe (Fe–O/F–Fe 121 to 140°).", "Another structure of this formula, one from the Materials Project in space group Amm2, lies 5 meV per atom below the crystal. That structure has a formation energy of −1.878 eV per atom and 10.9 Å³ per atom, and is listed with 12 atoms in its primitive cell. On its own mesh of k-points, that structure's gap is 0.5 eV in r²SCAN+U (a full calculation may find another magnetic order, and a gap that differs by about 1 eV).", "Occupations of the d shells' natural orbitals, out of 1 for each spin, with U = 2.5 eV on Fe: Fe1, majority 1.00, 0.99 × 2, 0.98, 0.97 and minority 0.28, 0.21, 0.12, 0.11, 0.08; Fe2, majority 0.99 × 4, 0.76 and minority 0.37, 0.19 × 2, 0.15, 0.13; Fe3, majority 1.00, 0.99 × 3, 0.98 and minority 0.25, 0.24, 0.12, 0.11, 0.07; Fe4, majority 1.00, 0.99 × 3, 0.97 and minority 0.27, 0.19, 0.15, 0.09 × 2.", "The electrons with a U may settle in several states, and this is the lowest that a search found in this cell."]}, "run_times": {"relaxation_and_ground_state": ["The learned potential PET-OMat, first guess at the structure, which DFT may not use (24 atoms): 8 s on 4 vCPUs (Intel Xeon).", "r²SCAN+U single point, 3 runs (24 atoms): from 36 s to 87 s (both of those: 32 k-points, spin-polarised) on 4 vCPUs (Intel Xeon), summing to 2.8 min.", "r²SCAN+U single point, 72 runs (spin-polarised): from 13 s (48 atoms, 12 k-points, light settings) to 1.9 min (48 atoms, 84 k-points) on 16 vCPUs (Intel Xeon), summing to 49 min.", "r²SCAN+U search for the lowest filling of the orbitals, 2 runs (spin-polarised, light settings): 2.2 min (48 atoms, 6 k-points) and 3.7 min (24 atoms, 12 k-points) on 4 vCPUs (Intel Xeon).", "r²SCAN+U relaxation, 7 runs (spin-polarised): from 24 s (24 atoms, 80 k-points, 2 steps) to 2.8 min (48 atoms, 20 k-points, 7 steps) on 16 vCPUs (Intel Xeon), summing to 9.6 min.", "r²SCAN+U single point with band energies, 2 runs (48 atoms, 84 k-points, spin-polarised): 2.1 min (bands at 45 k-points) and 3.0 min (bands at 72 k-points) on 16 vCPUs (Intel Xeon).", "Together these used 18 vCPU-hours."]}}